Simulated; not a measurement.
{"formula": "MgSi", "space_group": "P2_1/m", "property": "Bader charges", "method": {"name": "r²SCAN, with Bader's analysis of the density", "program": "our DFT code", "known_error": "In our tests on over 100 crystals, our DFT code's and VASP's mean charges of an element differed by 0.01 e in the median, and by about 0.3 e at most, in perchlorates, where our DFT code's match a calculation with all the electrons."}, "notes": ["A Bader charge is not an oxidation state: in a salt it's usually smaller, and in an alloy it also counts how the atoms share the space.", "Our own script averages the atoms' charges, and gives any maximum of the density on a bond between two like atoms of a non-metal or metalloid to those atoms.", "Electrons between the atoms, as in an electride, count as an atom's unless the density has a maximum there."], "caution": "The crystal's structure or ground state is in some doubt; see the notes after the results.", "values": {"mean_charges_e": {"Mg": 1.58, "Si": -1.58}, "mean_basin_volumes_Å3": {"Mg": 6.8, "Si": 31.3}}, "structure": {"cell": {"a": 4.43, "b": 3.615, "c": 5.129, "beta": 111.95}, "sites": [["Mg", "2e", 0.1653, 0.25, 0.2813], ["Si", "2e", 0.3749, 0.25, 0.8468]], "relaxed_in": "r²SCAN", "starting_structure": "a calculated one from the Open Quantum Materials Database"}, "ground_state": {"method": "r²SCAN", "program": "our DFT code", "energy_above_hull_meV_per_atom": 133, "magnetic_order": "none"}, "notes_on_the_results": {"notes": ["The remaining notes are on the crystal's structure and ground state.", "Another structure of this formula, one built by analogy with a form of SrSi, in space group Pnma, lies 17 meV per atom below the crystal."]}, "run_times": {"this_property": ["Our DFT code, r²SCAN single point with Bader charges (4 atoms, 2,808 k-points): 8 s on 16 vCPUs (AMD EPYC)."]}}